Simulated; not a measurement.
{"formula": "Bi2W2O9", "space_group": "Pbcn", "property": "surface energy and band edges", "of": {"face": "(3 1 0)", "termination": "O (out of 3 O), with O at 0.54 Å, W at 1.34 Å, Bi at 2.05 Å, O at 2.15 Å, 2 O at 2.30 Å, 2 O (out of 3 O) at 2.42 Å and O at 2.61 Å beneath it as cut"}, "method": {"name": "r²SCAN on a slab", "program": "dft", "known_error": "In our r²SCAN tests on ten faces, ionisation energies were 0.8 eV too low on average and up to 1.7 (MgO and ZnO), and seven faces' affinities 0.4 eV off on average and up to 1.2; the surface energy is untested."}, "notes": ["The band edges are the crystal's own, and leave out the face's states in the gap.", "The cut isn't flat, but goes round some atoms.", "The cut breaks 10.1 Bi–O (2.26 to 2.52 Å) and 5.1 W–O (2.16 Å) bonds per nm², besides 2.5 Bi–O (3.00 Å) contacts, for the two new faces together.", "The slab is bare and stoichiometric. A learned potential (PET-OMat) chose its cut and starting positions, from which r²SCAN relaxed it, with its middle held. A reconstruction may have been missed."], "values": {"surface_energy_J_per_m2": 0.66, "ionisation_energy_eV": 7.67, "electron_affinity_eV": 4.85, "gap_at_face_eV": 2.5, "filled_surface_states_above_valence_top_eV": 0.31, "tensile_surface_stress_averaged_over_directions_N_per_m": -0.2, "outer_atoms_move_out_from_slab_middle_A": {"O": -0.03}}, "structure": {"cell": {"a": 23.837, "b": 5.437, "c": 5.458}, "sites": [["Bi", "8d", 0.1963, 0.2282, 0.134], ["W", "8d", 0.0764, 0.2543, 0.6666], ["O", "4c", 0, 0.6911, 0.25], ["O", "8d", 0.0655, 0.0423, 0.4256], ["O", "8d", 0.0879, 0.4695, 0.9937], ["O", "8d", 0.1514, 0.1809, 0.7269], ["O", "8d", 0.2498, 0.0121, 0.414]], "relaxed_in": "r²SCAN", "starting_structure": "a measured one from the Crystallography Open Database", "slab": {"atoms": 260, "thickness_A": 22.4, "surface_cell": {"a": 5.46, "b": 28.88, "gamma": 90.0}}}, "ground_state": {"method": "r²SCAN", "program": "dft", "energy_above_hull_meV_per_atom": 0, "magnetic_order": "none"}, "notes_on_the_results": {"notes": ["A calculation of the band edges in HSE06 failed.", "The values leave out spin–orbit coupling, which takes the crystal's gap from 2.82 to 2.73 eV, and can move both band edges.", "The remaining notes are on the crystal's structure and ground state.", "Without spin–orbit coupling, a wide gap in r²SCAN of an oxide of Bi is typically within about 10% of the measured edge of absorption."]}, "run_times": {"this_property": ["The learned potential PET-OMat, first guess at the structure, which DFT may not use (52 atoms): 14 s on 4 vCPUs (AMD EPYC).", "The learned potential PET-OMat, screening and relaxations of candidate slabs, 4 runs: from 5.4 min (at most 128 atoms, 1 face) to 24 min (at most 200 atoms, 9 faces) on 16 vCPUs (AMD EPYC), summing to 46 min.", "r²SCAN relaxation in a fixed cell, 8 runs (cell with vacuum): from 31 s (52 atoms, 9 k-points, 9 steps) to 5.6 min (260 atoms, 3 k-points, 10 steps) on 16 vCPUs (AMD EPYC), summing to 17 min.", "r²SCAN single point, 13 runs: from 14 s (52 atoms, 9 k-points, cell with vacuum) to 3.1 min (260 atoms, 4 k-points, cell with vacuum) on 16 vCPUs (AMD EPYC), summing to 12 min.", "r²SCAN single point (52 atoms, 20 k-points): 20 s on 4 vCPUs (AMD EPYC).", "r²SCAN single point with band energies, 5 runs: from 11 s (52 atoms, 18 k-points, bands at 1 k-point) to 7.2 min (260 atoms, 4 k-points, bands at 13 k-points, cell with vacuum) on 16 vCPUs (AMD EPYC), summing to 15 min.", "HSE06 single point with band energies (52 atoms, 18 k-points, bands at 4 k-points): 67 s on 32 vCPUs (AMD EPYC).", "HSE06 single point, out of memory (156 atoms, 3 k-points, cell with vacuum): 74 s on 16 vCPUs (AMD EPYC).", "HSE06 single point (52 atoms, 9 k-points, cell with vacuum): 10 min on 16 vCPUs (AMD EPYC).", "HSE06 single point (104 atoms, 3 k-points, cell with vacuum): 43 min on 32 vCPUs (Intel Xeon).", "Together these used 51 vCPU-hours.", "These runs were for 4 cuts of its faces together."]}}